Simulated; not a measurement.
{"formula": "TiTa2S4", "space_group": "C2/m", "property": "electric field gradients and quadrupole couplings", "method": {"name": "r²SCAN", "program": "dft", "known_error": "In our tests on 74 crystals, none a known magnet or with a U, 83 quadrupole couplings lay typically 10% from the measured ones, but small ones can be far off, and in four salts with nearly degenerate d orbitals Fe's Mössbauer splittings were mostly 1.6 to 3 times too large."}, "notes": ["The gradients are for atoms at rest. Vzz is the tensor's principal value of largest size. A coupling is the size of eQVzz/h, for the isotope's tabulated quadrupole moment Q (Stone, IAEA, INDC(NDS)-0833, 2021). A site's number counts its element's sites in the structure's order.", "Spin–orbit coupling is left out, which can move the gradients at and beside Ta. In our tests it moved some heavy elements' by next to nothing, and Bi's in Bi₂Se₃ by over half.", "The remaining notes are on the crystal's structure and ground state.", "Without a U, r²SCAN can turn an insulating sulfide or selenide with moments into a metal, as r²SCAN did GaV₄S₈ in our tests, though most such metals had no gap in HSE06 either.", "r²SCAN can give a metal moments that are too large, or that the real one lacks, and can choose the wrong order."], "caution": "Some of these results are doubtful; see the notes after them.", "values": {"sites": {"Ti": {"Vzz_1e21_V_per_m2": -1.96, "asymmetry": 0.17, "Vzz_axis": "at 21° to its shortest bond (to S)", "isotope": "49Ti", "quadrupole_coupling_size_MHz": 11.7, "highest_NQR_line_MHz": 2.5}, "Ta": {"Vzz_1e21_V_per_m2": -5.69, "asymmetry": 0.5, "isotope": "181Ta", "quadrupole_coupling_size_MHz": 436, "highest_NQR_line_MHz": 91.1}, "S1": {"Vzz_1e21_V_per_m2": 1.76, "asymmetry": 0.68, "isotope": "33S", "quadrupole_coupling_size_MHz": 2.96, "highest_NQR_line_MHz": 1.59}, "S2": {"Vzz_1e21_V_per_m2": -1.18, "asymmetry": 0.89, "isotope": "33S", "quadrupole_coupling_size_MHz": 1.98, "highest_NQR_line_MHz": 1.11}}}, "structure": {"cell": {"a": 13.35, "b": 3.343, "c": 6.029, "beta": 114.57}, "sites": [["Ti", "2a", 0, 0, 0], ["Ta", "4i", 0.2581, 0, 0.316], ["S", "4i", 0.1059, 0, 0.4451], ["S", "4i", 0.361, 0, 0.0203]], "relaxed_in": "r²SCAN", "starting_structure": "a guess, made by putting other elements into a known structure and scaling its cell"}, "ground_state": {"method": "r²SCAN", "program": "dft", "energy_above_hull_meV_per_atom": 73, "magnetic_order": "antiferromagnetic", "kind_of_order_is_decided_in_this_method": false}, "notes_on_the_results": {"notes": ["At Ta, S1 and S2, a coarser mesh of k-points may change the gradient by up to a quarter, or by 0.04 × 10²¹ V/m² where it is small.", "The gradients are those of the magnetic state, whose order, uneven filling of the orbitals or slight distortion can give a site a gradient or an asymmetry that the structure's symmetry forbids. Where it makes a site's atoms differ, the largest is given. Vzz runs from −5.69 to −4.31 at Ta and from −1.18 to −1.07 at S2. An NQR line leaves out the hyperfine field of that order, which would split it.", "Where the asymmetry is near 1, Vzz's sign and axis say little.", "The remaining notes are on the crystal's structure and ground state.", "The magnetic order is undecided, since the lowest states are too close to rank with confidence.", "In its magnetic order, a distortion shifts atoms by up to 0.09 Å, which is averaged out in the structure that is given."]}, "run_times": {"this_property": ["r²SCAN single point with electric field gradients, 2 runs (28 atoms, spin-polarised): 64 s (126 k-points) and 1.7 min (224 k-points) on 16 vCPUs (AMD EPYC)."]}}